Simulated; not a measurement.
{"formula": "Rb2KTl3Cl6", "space_group": "C2/m", "property": "band gap", "method": {"name": "HSE06, without phonons or spin–orbit coupling, but for the values that name the coupling", "program": "dft", "known_error": "In our tests on ten halides of Tl or Pb, HSE06 without spin–orbit coupling missed the measured gap by 0.3 eV on average, either way."}, "notes": ["The change that spin–orbit coupling makes to the gap is from HSE06 made self-consistent with it.", "In our tests on five halides of Tl or Pb, HSE06's gap with the coupling was 0.4 to 1.0 eV narrower than the measured one.", "Coordinates of k are in the reciprocal axes of the conventional cell."], "structure": {"cell": {"a": 19.738, "b": 4.522, "c": 9.077, "beta": 103.21}, "sites": [["Rb", "4i", 0.3343, 0, 0.6703], ["K", "2a", 0, 0, 0], ["Tl", "2c", 0, 0, 0.5], ["Tl", "4i", 0.3329, 0, 0.166], ["Cl", "4i", 0.1613, 0, 0.0751], ["Cl", "4i", 0.1654, 0, 0.583], ["Cl", "4i", 0.497, 0, 0.2415]], "relaxed_in": "r²SCAN+rVV10", "starting_structure": "a calculated one from the Alexandria database"}, "values": {"band_gap_eV": 4.6, "gap_type": "indirect, but nearly direct", "valence_top_at": "zone-boundary point k = (0.5, 0.5, −0.5)", "conduction_bottom_at": "zone-boundary point k = (1, 0, −0.5)", "least_direct_gap_eV": 4.62, "least_direct_gap_at": "zone-boundary point k = (1, 0, −0.5)", "band_gap_with_spin_orbit_eV": 4.42, "least_direct_gap_with_spin_orbit_eV": 4.44}, "ground_state": {"method": "r²SCAN+rVV10", "program": "dft", "energy_above_hull_meV_per_atom": 25, "band_gap_eV": 3.98, "band_gap_with_spin_orbit_eV": 3.79, "magnetic_order": "none"}, "run_times": {"this_property": ["HSE06 single point with band energies, 2 runs (12 atoms): 13 s (10 k-points, bands at 1 k-point) and 22 s (15 k-points, bands at 7 k-points) on 16 vCPUs (Intel Xeon).", "HSE06+SOC single point with band energies (12 atoms, 10 k-points, bands at 1 k-point): 72 s on 16 vCPUs (Intel Xeon).", "Together these used 29 vCPU-minutes."]}}